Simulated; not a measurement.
{"formula": "BaCu2SiS4", "space_group": "I222", "property": "second-order optical susceptibility", "method": {"name": "r²SCAN perturbation theory to third order, for the electrons at low frequency with the ions held", "program": "The DFT code, with our own scripts for the figures over directions", "known_error": "In our tests on CdTe, ZnGeP₂, GaAs and ZnO, whose gaps in r²SCAN are under 1.5 eV, the largest entries were 1.2, 1.2, 1.35 and 3.2 times those measured with infrared light (ZnO's by Zu et al., arXiv:2304.14532), and a smaller entry was far rougher."}, "notes": ["The response has local fields but no excitons, and keeps r²SCAN's own gap, which is about 1.4 eV on its k-mesh, though a mesh can miss the band edges.", "d is half of χ⁽²⁾, in Voigt's notation with x, y and z along a, b and c. Symmetry, and Kleinman's at low frequency, gives the entries that aren't listed, and all change sign in the inverted crystal.", "A powder's d is Kurtz and Perry's root mean square over orientations, which ignores phase matching. The largest d is a size, without its sign.", "Miller's ratio is the powder's d over the cube of the mean linear susceptibility.", "Copper's filled 3d levels lie too high in r²SCAN, which often makes the gap far too narrow, so the electrons' response may be several times too large.", "The remaining notes are on the crystal's structure and ground state.", "r²SCAN puts Cu's and Ag's filled d levels too high, so such a compound's gap is typically 0.6 to 1.1 eV too narrow, and can close."], "caution": "Some of these results are doubtful; see the notes after them.", "values": {"powder_d_pm_per_V": 9.35, "largest_d_with_pump_and_harmonic_polarised_alike_pm_per_V": 12.8, "light_polarised_for_that_d": "at θ = 55° from z and φ = 45° from x", "d_pm_per_V": {"d14": 11.1}, "refractive_indices_for_light_polarised": {"along a": 2.427, "along b": 2.306, "along c": 2.333}, "miller_ratio_pm_per_V": 0.099}, "structure": {"cell": {"a": 6.107, "b": 7.279, "c": 8.046}, "sites": [["Ba", "2a", 0, 0, 0], ["Cu", "4j", 0, 0.5, 0.1627], ["Si", "2c", 0, 0, 0.5], ["S", "8k", 0.2029, 0.1678, 0.6554]], "relaxed_in": "r²SCAN", "starting_structure": "a calculated one, made by putting other elements into a structure from the Materials Project or the Crystallography Open Database and relaxing it with the learned potential PET-OMat"}, "ground_state": {"method": "r²SCAN", "program": "dft", "energy_above_hull_meV_per_atom": 39, "magnetic_order": "none"}, "notes_on_the_results": {"notes": ["A polar vibration, at 14 cm⁻¹, is too near zero to tell whether the crystal would distort.", "The remaining notes are on the crystal's structure and ground state.", "In a separate calculation of its elastic constants at 0 K, a strain lowered the structure's energy, so it came out mechanically unstable. These values are for it undistorted."]}, "run_times": {"this_property": ["r²SCAN DFPT Raman tensors and χ⁽²⁾ with their ground state (8 atoms, 4×4×4 k-mesh, 6×6×6 k-mesh for the density and further k-points of its own for the field's response): 2.4 min on 16 vCPUs (Intel Xeon)."]}}